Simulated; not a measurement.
{"material": "amorphous Ta₂O₅ on GaAs", "family": "amorphous insulators on silicon, germanium and other cubic channels", "design": {"channel": "GaAs", "host": "Ta", "guest": null, "share": 0.3, "nitrogen": 0}, "what": "one periodic stack of amorphous Ta₂O₅ and GaAs(001), with two interfaces", "formula": "Ga48Ta36As40O102", "method": "A stack is periodic, with two abrupt interfaces on GaAs(001), and has no native oxide, interlayer, hydrogen or fixed charge. Both of the channel's faces end in Ga. The insulator has just enough extra anions to take the electrons of the faces' cut bonds. The insulator was melted and quenched between the faces by the learned potential PET-MAD, with every mass set to 25 u, under restraints that keep the channel whole, its back bonds free of anions, the anions apart and the film unpolarised. Then r²SCAN relaxed it for up to about eight steps at one k-point, with the channel's inner planes held, and lined up the two sides by the potentials at their atoms. The insulator's edges are medians over 6 cells of the glass alone, which PET-MAD quenched and r²SCAN relaxed. They are from PBE0 with 1/ε∞ of exact exchange, in one snapshot of PET-MAD's zero-point and 300 K vibrations. The channel's edges are HSE06's at r²SCAN's lattice, with the valence edge raised as spin–orbit coupling raises r²SCAN's. The code is our DFT code, but for the channel's lattice and spin–orbit shift and the glass's ε∞, which are VASP's.", "check_against_measurements": {"summary": "This method failed its check, against internal photoemission from one group on 12 channels and photoemission from seven groups on silicon. Between channels, a change in the insulator's conduction edge over the channel's valence edge was 0.68 eV off (root mean square), where 0.5 was allowed and predicting no change gives 0.70. A change of insulator was 0.69 eV off for electrons, against 0.64, and 0.87 for holes, against 0.92. Without silica, both were about twice as far off as predicting no change. Against internal photoemission, the conduction edges of insulators other than silica lay 0.5 eV too low on silicon, on average, and 0.5 eV too high on germanium. Barriers for holes were 0.7 eV too high on average, and Al₂O₃'s and HfO₂'s on silicon 0.9 to 2.3 eV too high. Nine of the alloy channels weren't compared, SiGe among them. The channel's gap, which the barrier for electrons subtracts, is unchecked, as are the density, the permittivity and the bonds.", "properties": {}}, "caveats": ["The potential feels no long-range field, and it sets where the ions near the interface end up, and so the interface's dipole. Melting eight pairs again in r²SCAN moved their mean barriers by up to 0.7 eV, and the standard errors leave that out.", "A stack has a gap if r²SCAN gives it over 0.3 eV at its one k-point. The others are averaged in, and the mean is unsound if they are the majority.", "By our own rule, a cell is partly crystallised if its cations' strongest Bragg peak is over half a perfect crystal's. Glassy ones have 0.15 to 0.4 of it, and some lie between.", "The hybrid's gaps of these glasses can miss those of real films by about 2 eV either way. Silica's is 9.9 eV against a measured 8.9 (Afanas'ev and Stesmans, 2000)."], "this_stack": {"electron_barrier_ev": 1.023, "hole_barrier_ev": 3.424, "r2scan_gap_at_one_k_point_ev": 1.757}, "mean_of_all_stacks": {"electron_barrier_ev": 1.08, "hole_barrier_ev": 3.368, "percent_with_a_gap": 90.0}, "partly_crystallised": false, "strongest_bragg_peak_of_the_cations": 0.24, "mean_atom_of_the_channel_faces": {"bonds_to_insulator_anions": 2.125, "bonds_to_insulator_cations": 0.062, "bonds_along_the_face": 0.0, "share_with_under_four_bonds": 0.0}, "largest_force_left_ev_angstrom": 0.052, "quench_ps": 13.8, "structure_from_learned_potential": {"lattice_angstrom": [[11.336, 0.0, 0.0], [0.0, 11.336, 0.0], [0.0, 0.0, 32.636]], "sites_fractional": [["Ga", 0.9973, 0.977, 0.4352], ["Ga", 0.2659, 0.271, 0.4242], ["Ga", 0.9984, 0.4868, 0.4283], ["Ga", 0.2612, 0.7682, 0.4424], ["Ga", 0.4739, 0.9795, 0.4348], ["Ga", 0.7887, 0.2599, 0.4395], ["Ga", 0.4793, 0.4904, 0.4337], ["Ga", 0.7247, 0.7316, 0.4292], ["As", 0.125, 0.3768, 0.384], ["As", 0.3801, 0.1228, 0.3893], ["As", 0.1288, 0.8666, 0.392], ["As", 0.3638, 0.6275, 0.3933], ["As", 0.6279, 0.3663, 0.3971], ["As", 0.8846, 0.1211, 0.3938], ["As", 0.618, 0.8778, 0.3907], ["As", 0.8737, 0.6245, 0.3904], ["Ga", 0.9984, 0.2465, 0.3461], ["Ga", 0.2488, 0.9984, 0.3481], ["Ga", 0.0001, 0.7497, 0.3476], ["Ga", 0.251, 0.5064, 0.3459], ["Ga", 0.5067, 0.2499, 0.3485], ["Ga", 0.7498, 0.0025, 0.349], ["Ga", 0.495, 0.7466, 0.3483], ["Ga", 0.7456, 0.4949, 0.3494], ["As", 0.125, 0.125, 0.3039], ["As", 0.375, 0.375, 0.3039], ["As", 0.125, 0.625, 0.3039], ["As", 0.375, 0.875, 0.3039], ["As", 0.625, 0.125, 0.3039], ["As", 0.875, 0.375, 0.3039], ["As", 0.625, 0.625, 0.3039], ["As", 0.875, 0.875, 0.3039], ["Ga", 0.0, 0.0, 0.2605], ["Ga", 0.25, 0.25, 0.2605], ["Ga", 0.0, 0.5, 0.2605], ["Ga", 0.25, 0.75, 0.2605], ["Ga", 0.5, 0.0, 0.2605], ["Ga", 0.75, 0.25, 0.2605], ["Ga", 0.5, 0.5, 0.2605], ["Ga", 0.75, 0.75, 0.2605], ["As", 0.125, 0.375, 0.2171], ["As", 0.375, 0.125, 0.2171], ["As", 0.125, 0.875, 0.2171], ["As", 0.375, 0.625, 0.2171], ["As", 0.625, 0.375, 0.2171], ["As", 0.875, 0.125, 0.2171], ["As", 0.625, 0.875, 0.2171], ["As", 0.875, 0.625, 0.2171], ["Ga", 0.0, 0.25, 0.1737], ["Ga", 0.25, 0.0, 0.1737], ["Ga", 0.0, 0.75, 0.1737], ["Ga", 0.25, 0.5, 0.1737], ["Ga", 0.5, 0.25, 0.1737], ["Ga", 0.75, 0.0, 0.1737], ["Ga", 0.5, 0.75, 0.1737], ["Ga", 0.75, 0.5, 0.1737], ["As", 0.125, 0.125, 0.1303], ["As", 0.375, 0.375, 0.1303], ["As", 0.125, 0.625, 0.1303], ["As", 0.375, 0.875, 0.1303], ["As", 0.625, 0.125, 0.1303], ["As", 0.875, 0.375, 0.1303], ["As", 0.625, 0.625, 0.1303], ["As", 0.875, 0.875, 0.1303], ["Ga", 0.0039, 0.9931, 0.0846], ["Ga", 0.2503, 0.2478, 0.0862], ["Ga", 0.9992, 0.502, 0.0856], ["Ga", 0.2462, 0.7471, 0.0835], ["Ga", 0.5088, 0.9938, 0.0874], ["Ga", 0.7557, 0.2454, 0.0888], ["Ga", 0.4978, 0.5037, 0.0874], ["Ga", 0.7593, 0.7419, 0.0825], ["As", 0.1191, 0.3686, 0.0407], ["As", 0.382, 0.1193, 0.0478], ["As", 0.1168, 0.8673, 0.0367], ["As", 0.3805, 0.6268, 0.0399], ["As", 0.6309, 0.376, 0.0506], ["As", 0.8793, 0.1257, 0.0429], ["As", 0.6358, 0.8836, 0.0387], ["As", 0.8938, 0.6261, 0.0381], ["Ga", 0.9686, 0.2694, 0.9959], ["Ga", 0.2741, 0.9844, 0.004], ["Ga", 0.9925, 0.7985, 0.9727], ["Ga", 0.2364, 0.5063, 0.0016], ["Ga", 0.5197, 0.2396, 0.0105], ["Ga", 0.7354, 0.0443, 0.9943], ["Ga", 0.4805, 0.788, 0.9991], ["Ga", 0.7683, 0.4762, 0.006], ["O", 0.379, 0.9917, 0.7277], ["Ta", 0.0837, 0.6352, 0.516], ["O", 0.0949, 0.5417, 0.4683], ["Ta", 0.5483, 0.5071, 0.5996], ["O", 0.1281, 0.5962, 0.5703], ["Ta", 0.4463, 0.709, 0.8978], ["O", 0.4821, 0.7653, 0.5148], ["Ta", 0.8015, 0.5135, 0.6527], ["O", 0.1343, 0.1372, 0.7226], ["O", 0.3922, 0.6583, 0.8439], ["O", 0.5483, 0.7443, 0.9483], ["Ta", 0.2706, 0.5952, 0.8111], ["O", 0.6855, 0.4311, 0.6211], ["O", 0.6947, 0.4952, 0.508], ["Ta", 0.8635, 0.1652, 0.5531], ["O", 0.7303, 0.0938, 0.5905], ["Ta", 0.0202, 0.7622, 0.8623], ["O", 0.8894, 0.823, 0.7515], ["O", 0.0185, 0.9499, 0.9494], ["Ta", 0.8219, 0.1, 0.6464], ["O", 0.4264, 0.3445, 0.9817], ["O", 0.3645, 0.3687, 0.4538], ["O", 0.883, 0.3959, 0.4548], ["O", 0.1477, 0.6595, 0.7748], ["Ta", 0.5829, 0.6383, 0.5039], ["O", 0.4083, 0.7885, 0.6759], ["O", 0.0203, 0.219, 0.9454], ["Ta", 0.7372, 0.8732, 0.7646], ["Ta", 0.9825, 0.1889, 0.7428], ["O", 0.8263, 0.3621, 0.8978], ["O", 0.5694, 0.3377, 0.7228], ["O", 0.5267, 0.141, 0.7592], ["Ta", 0.8307, 0.4141, 0.5135], ["O", 0.8059, 0.0805, 0.9409], ["O", 0.2844, 0.0165, 0.5271], ["O", 0.7261, 0.7453, 0.4885], ["O", 0.0853, 0.8821, 0.8281], ["O", 0.3794, 0.5537, 0.7704], ["O", 0.6861, 0.4736, 0.7775], ["O", 0.1155, 0.8623, 0.7309], ["Ta", 0.7161, 0.6953, 0.9346], ["O", 0.8224, 0.6024, 0.9027], ["Ta", 0.3269, 0.2876, 0.8307], ["O", 0.4348, 0.4211, 0.5713], ["O", 0.5985, 0.8207, 0.6329], ["O", 0.0025, 0.3491, 0.7492], ["O", 0.6897, 0.5676, 0.9678], ["O", 0.1941, 0.0578, 0.8802], ["Ta", 0.852, 0.4391, 0.7638], ["Ta", 0.2863, 0.8179, 0.6355], ["O", 0.4033, 0.1344, 0.8279], ["O", 0.5463, 0.5886, 0.719], ["O", 0.5327, 0.9166, 0.7986], ["O", 0.9791, 0.767, 0.5218], ["Ta", 0.1668, 0.5956, 0.9218], ["O", 0.7535, 0.8298, 0.5606], ["O", 0.5969, 0.6268, 0.4441], ["O", 0.2721, 0.4695, 0.9432], ["Ta", 0.025, 0.7155, 0.7404], ["O", 0.796, 0.9418, 0.6429], ["O", 0.9145, 0.1264, 0.6943], ["O", 0.8235, 0.4331, 0.7003], ["O", 0.8312, 0.3301, 0.5642], ["O", 0.9434, 0.6383, 0.838], ["O", 0.8953, 0.8573, 0.878], ["O", 0.36, 0.8854, 0.4596], ["Ta", 0.9059, 0.4887, 0.8728], ["O", 0.2484, 0.645, 0.6414], ["O", 0.9389, 0.5301, 0.5245], ["O", 0.8005, 0.2569, 0.754], ["O", 0.634, 0.1685, 0.9766], ["Ta", 0.0911, 0.6472, 0.6263], ["O", 0.989, 0.0945, 0.7891], ["O", 0.6921, 0.7599, 0.8041], ["O", 0.6893, 0.9088, 0.9004], ["Ta", 0.623, 0.8507, 0.8495], ["O", 0.9158, 0.5878, 0.7542], ["O", 0.4782, 0.5394, 0.9096], ["O", 0.9344, 0.1542, 0.6085], ["O", 0.8696, 0.8801, 0.452], ["O", 0.1686, 0.6576, 0.8615], ["Ta", 0.2137, 0.9904, 0.7213], ["O", 0.9764, 0.0735, 0.8715], ["Ta", 0.4254, 0.0307, 0.7837], ["Ta", 0.0942, 0.0797, 0.9289], ["Ta", 0.6713, 0.9216, 0.5967], ["Ta", 0.8473, 0.8561, 0.509], ["O", 0.6428, 0.8138, 0.7215], ["Ta", 0.4031, 0.3524, 0.5149], ["Ta", 0.4334, 0.3922, 0.9274], ["O", 0.6853, 0.1715, 0.6726], ["O", 0.3751, 0.8882, 0.9788], ["O", 0.7245, 0.0331, 0.7434], ["O", 0.7992, 0.2372, 0.4972], ["O", 0.5241, 0.2612, 0.5103], ["O", 0.1666, 0.1862, 0.4566], ["O", 0.2339, 0.9574, 0.6645], ["O", 0.825, 0.3384, 0.9768], ["O", 0.5219, 0.0086, 0.4882], ["O", 0.0247, 0.1801, 0.5365], ["Ta", 0.1163, 0.0517, 0.8293], ["O", 0.2433, 0.4426, 0.8277], ["O", 0.9415, 0.5506, 0.6251], ["Ta", 0.6635, 0.1867, 0.7301], ["O", 0.8284, 0.7828, 0.9629], ["O", 0.4915, 0.5927, 0.6416], ["O", 0.6259, 0.6997, 0.8782], ["O", 0.2072, 0.7247, 0.4936], ["O", 0.8922, 0.4188, 0.8192], ["O", 0.0692, 0.9977, 0.4848], ["Ta", 0.8149, 0.015, 0.8813], ["Ta", 0.7345, 0.2474, 0.9279], ["O", 0.5369, 0.9665, 0.5663], ["O", 0.464, 0.5202, 0.4942], ["O", 0.2433, 0.0055, 0.7864], ["O", 0.7289, 0.1634, 0.8769], ["O", 0.3533, 0.302, 0.8873], ["O", 0.5888, 0.3242, 0.9201], ["O", 0.122, 0.6077, 0.9774], ["O", 0.4677, 0.8609, 0.8729], ["O", 0.2703, 0.256, 0.5249], ["O", 0.0478, 0.7301, 0.9214], ["O", 0.7461, 0.9678, 0.8269], ["O", 0.0534, 0.4812, 0.8974], ["O", 0.6017, 0.6198, 0.5644], ["O", 0.8483, 0.0151, 0.5244], ["Ta", 0.5301, 0.4622, 0.7577], ["O", 0.219, 0.0859, 0.9642], ["Ta", 0.4256, 0.925, 0.5244], ["O", 0.7234, 0.6484, 0.6639], ["Ta", 0.1613, 0.1218, 0.5085], ["O", 0.3012, 0.7015, 0.9244], ["O", 0.107, 0.8046, 0.618], ["O", 0.0427, 0.6646, 0.6871], ["Ta", 0.5602, 0.7188, 0.6817], ["O", 0.4464, 0.3536, 0.7965], ["O", 0.1835, 0.2116, 0.817], ["O", 0.3463, 0.8481, 0.586]]}, "structure_after_r2scan": {"lattice_angstrom": [[11.336, 0.0, 0.0], [0.0, 11.336, 0.0], [0.0, 0.0, 32.636]], "sites_fractional": [["Ga", 0.9941, 0.9778, 0.4353], ["Ga", 0.2652, 0.2699, 0.4242], ["Ga", 0.0002, 0.4881, 0.43], ["Ga", 0.2598, 0.7709, 0.4416], ["Ga", 0.4738, 0.9826, 0.4311], ["Ga", 0.7863, 0.2626, 0.4402], ["Ga", 0.4776, 0.4897, 0.4339], ["Ga", 0.7271, 0.7354, 0.4302], ["As", 0.1243, 0.3778, 0.3849], ["As", 0.3786, 0.1256, 0.3876], ["As", 0.1268, 0.869, 0.3919], ["As", 0.3632, 0.6281, 0.3937], ["As", 0.6277, 0.3675, 0.3977], ["As", 0.8824, 0.1229, 0.3945], ["As", 0.6195, 0.8773, 0.3902], ["As", 0.8751, 0.6254, 0.3919], ["Ga", 0.9982, 0.2465, 0.3464], ["Ga", 0.2478, 0.9984, 0.3473], ["Ga", 0.9999, 0.7494, 0.3476], ["Ga", 0.251, 0.5063, 0.346], ["Ga", 0.5079, 0.2521, 0.3479], ["Ga", 0.7505, 0.0027, 0.3486], ["Ga", 0.4954, 0.7462, 0.3482], ["Ga", 0.7468, 0.4961, 0.3497], ["As", 0.125, 0.125, 0.3039], ["As", 0.375, 0.375, 0.3039], ["As", 0.125, 0.625, 0.3039], ["As", 0.375, 0.875, 0.3039], ["As", 0.625, 0.125, 0.3039], ["As", 0.875, 0.375, 0.3039], ["As", 0.625, 0.625, 0.3039], ["As", 0.875, 0.875, 0.3039], ["Ga", 0.0, 0.0, 0.2605], ["Ga", 0.25, 0.25, 0.2605], ["Ga", 0.0, 0.5, 0.2605], ["Ga", 0.25, 0.75, 0.2605], ["Ga", 0.5, 0.0, 0.2605], ["Ga", 0.75, 0.25, 0.2605], ["Ga", 0.5, 0.5, 0.2605], ["Ga", 0.75, 0.75, 0.2605], ["As", 0.125, 0.375, 0.2171], ["As", 0.375, 0.125, 0.2171], ["As", 0.125, 0.875, 0.2171], ["As", 0.375, 0.625, 0.2171], ["As", 0.625, 0.375, 0.2171], ["As", 0.875, 0.125, 0.2171], ["As", 0.625, 0.875, 0.2171], ["As", 0.875, 0.625, 0.2171], ["Ga", 0.0, 0.25, 0.1737], ["Ga", 0.25, 0.0, 0.1737], ["Ga", 0.0, 0.75, 0.1737], ["Ga", 0.25, 0.5, 0.1737], ["Ga", 0.5, 0.25, 0.1737], ["Ga", 0.75, 0.0, 0.1737], ["Ga", 0.5, 0.75, 0.1737], ["Ga", 0.75, 0.5, 0.1737], ["As", 0.125, 0.125, 0.1303], ["As", 0.375, 0.375, 0.1303], ["As", 0.125, 0.625, 0.1303], ["As", 0.375, 0.875, 0.1303], ["As", 0.625, 0.125, 0.1303], ["As", 0.875, 0.375, 0.1303], ["As", 0.625, 0.625, 0.1303], ["As", 0.875, 0.875, 0.1303], ["Ga", 0.0021, 0.9955, 0.0851], ["Ga", 0.2487, 0.2501, 0.0866], ["Ga", 0.9991, 0.5031, 0.0858], ["Ga", 0.2448, 0.7488, 0.0837], ["Ga", 0.5071, 0.9958, 0.0876], ["Ga", 0.7536, 0.247, 0.0889], ["Ga", 0.4956, 0.5056, 0.0878], ["Ga", 0.7585, 0.7437, 0.0831], ["As", 0.1186, 0.3706, 0.0408], ["As", 0.3801, 0.1228, 0.0482], ["As", 0.1143, 0.8704, 0.0375], ["As", 0.3792, 0.6289, 0.04], ["As", 0.6279, 0.3784, 0.0509], ["As", 0.8767, 0.1269, 0.0429], ["As", 0.6364, 0.8874, 0.0392], ["As", 0.8938, 0.6305, 0.0387], ["Ga", 0.9662, 0.273, 0.9975], ["Ga", 0.2707, 0.9887, 0.0053], ["Ga", 0.986, 0.8064, 0.9748], ["Ga", 0.2341, 0.511, 0.0021], ["Ga", 0.5156, 0.2439, 0.0106], ["Ga", 0.7321, 0.0484, 0.9941], ["Ga", 0.4778, 0.7929, 0.0014], ["Ga", 0.767, 0.4807, 0.0084], ["O", 0.3656, 0.9944, 0.7282], ["Ta", 0.0824, 0.639, 0.5165], ["O", 0.0966, 0.5353, 0.4716], ["Ta", 0.537, 0.517, 0.599], ["O", 0.1229, 0.6011, 0.5712], ["Ta", 0.4426, 0.716, 0.8994], ["O", 0.4765, 0.7688, 0.5128], ["Ta", 0.7893, 0.5226, 0.653], ["O", 0.1241, 0.1494, 0.7233], ["O", 0.3854, 0.6561, 0.8474], ["O", 0.5449, 0.7546, 0.9497], ["Ta", 0.2613, 0.6068, 0.8122], ["O", 0.6736, 0.4406, 0.6211], ["O", 0.6881, 0.4971, 0.5093], ["Ta", 0.8604, 0.1707, 0.5525], ["O", 0.7214, 0.0996, 0.5907], ["Ta", 0.0116, 0.7751, 0.8645], ["O", 0.8768, 0.8333, 0.7515], ["O", 0.013, 0.9589, 0.952], ["Ta", 0.8124, 0.107, 0.6461], ["O", 0.4187, 0.3473, 0.9819], ["O", 0.3647, 0.3654, 0.4545], ["O", 0.8823, 0.3969, 0.4558], ["O", 0.1365, 0.6693, 0.7758], ["Ta", 0.5789, 0.6409, 0.5032], ["O", 0.3975, 0.7961, 0.6781], ["O", 0.0197, 0.2265, 0.9469], ["Ta", 0.7254, 0.8851, 0.7648], ["Ta", 0.9717, 0.1993, 0.7433], ["O", 0.8261, 0.3733, 0.9005], ["O", 0.561, 0.3503, 0.7227], ["O", 0.511, 0.1516, 0.7559], ["Ta", 0.8276, 0.4212, 0.5136], ["O", 0.803, 0.0901, 0.9409], ["O", 0.2836, 0.0174, 0.5262], ["O", 0.7226, 0.7497, 0.49], ["O", 0.0726, 0.8935, 0.8288], ["O", 0.3734, 0.5701, 0.7722], ["O", 0.6739, 0.4856, 0.7791], ["O", 0.1033, 0.8736, 0.7333], ["Ta", 0.7104, 0.7, 0.9375], ["O", 0.8158, 0.61, 0.9046], ["Ta", 0.3181, 0.2997, 0.8302], ["O", 0.4208, 0.4337, 0.5711], ["O", 0.59, 0.8349, 0.6338], ["O", 0.9897, 0.36, 0.7502], ["O", 0.6851, 0.574, 0.9711], ["O", 0.1872, 0.0629, 0.8805], ["Ta", 0.8406, 0.4489, 0.7648], ["Ta", 0.2728, 0.8228, 0.6378], ["O", 0.3947, 0.147, 0.8266], ["O", 0.5373, 0.5994, 0.7185], ["O", 0.5269, 0.9324, 0.7994], ["O", 0.9794, 0.7728, 0.5231], ["Ta", 0.1632, 0.6056, 0.9228], ["O", 0.756, 0.8309, 0.563], ["O", 0.5987, 0.6282, 0.4441], ["O", 0.269, 0.4785, 0.9429], ["Ta", 0.0132, 0.7253, 0.7415], ["O", 0.7899, 0.9486, 0.6435], ["O", 0.9018, 0.1373, 0.695], ["O", 0.8087, 0.4463, 0.7016], ["O", 0.8338, 0.3372, 0.5642], ["O", 0.9357, 0.6514, 0.84], ["O", 0.8869, 0.8703, 0.8817], ["O", 0.3599, 0.8901, 0.4575], ["Ta", 0.9011, 0.4987, 0.8741], ["O", 0.2355, 0.6493, 0.6445], ["O", 0.93, 0.5429, 0.5237], ["O", 0.7873, 0.2686, 0.755], ["O", 0.6306, 0.1726, 0.9772], ["Ta", 0.0807, 0.651, 0.6269], ["O", 0.9778, 0.107, 0.7898], ["O", 0.683, 0.773, 0.8049], ["O", 0.6746, 0.9339, 0.8993], ["Ta", 0.6145, 0.8633, 0.8507], ["O", 0.904, 0.5979, 0.7562], ["O", 0.4799, 0.5498, 0.9141], ["O", 0.9262, 0.1595, 0.6088], ["O", 0.8666, 0.8799, 0.4526], ["O", 0.1624, 0.6729, 0.8627], ["Ta", 0.2008, 0.0001, 0.722], ["O", 0.9709, 0.0866, 0.8718], ["Ta", 0.4159, 0.0415, 0.783], ["Ta", 0.0902, 0.086, 0.9304], ["Ta", 0.6679, 0.9273, 0.5956], ["Ta", 0.846, 0.8588, 0.5097], ["O", 0.6306, 0.8243, 0.722], ["Ta", 0.3947, 0.3554, 0.516], ["Ta", 0.4304, 0.4007, 0.9286], ["O", 0.6747, 0.1804, 0.6723], ["O", 0.3718, 0.8914, 0.9809], ["O", 0.7118, 0.046, 0.7449], ["O", 0.7942, 0.2407, 0.4982], ["O", 0.5151, 0.2625, 0.5161], ["O", 0.1675, 0.1813, 0.4563], ["O", 0.2194, 0.965, 0.6655], ["O", 0.8219, 0.3422, 0.9787], ["O", 0.5231, 0.016, 0.4846], ["O", 0.02, 0.1802, 0.5365], ["Ta", 0.1074, 0.0629, 0.8302], ["O", 0.231, 0.4539, 0.827], ["O", 0.9325, 0.5552, 0.6268], ["Ta", 0.6526, 0.1989, 0.7291], ["O", 0.8204, 0.7928, 0.9645], ["O", 0.4826, 0.6057, 0.6408], ["O", 0.6232, 0.7141, 0.8802], ["O", 0.2033, 0.7294, 0.4928], ["O", 0.8799, 0.4308, 0.8203], ["O", 0.0633, 0.9974, 0.4857], ["Ta", 0.8076, 0.0302, 0.8803], ["Ta", 0.732, 0.257, 0.9299], ["O", 0.5348, 0.9633, 0.5631], ["O", 0.4599, 0.5227, 0.4937], ["O", 0.2333, 0.017, 0.7872], ["O", 0.7279, 0.1802, 0.8773], ["O", 0.3542, 0.3158, 0.886], ["O", 0.5868, 0.3338, 0.9225], ["O", 0.1203, 0.6135, 0.9783], ["O", 0.4574, 0.8664, 0.8726], ["O", 0.2613, 0.2598, 0.5256], ["O", 0.0435, 0.7404, 0.9234], ["O", 0.7421, 0.9789, 0.8265], ["O", 0.0495, 0.4919, 0.8979], ["O", 0.5943, 0.6285, 0.564], ["O", 0.8417, 0.0179, 0.5254], ["Ta", 0.5213, 0.4755, 0.7574], ["O", 0.2161, 0.0897, 0.965], ["Ta", 0.427, 0.9311, 0.5192], ["O", 0.7153, 0.6601, 0.6638], ["Ta", 0.1583, 0.1209, 0.5082], ["O", 0.2984, 0.7106, 0.9263], ["O", 0.0939, 0.8083, 0.6189], ["O", 0.0314, 0.6755, 0.6887], ["Ta", 0.5508, 0.7306, 0.6807], ["O", 0.4325, 0.3649, 0.7946], ["O", 0.1732, 0.2233, 0.8185], ["O", 0.3372, 0.8496, 0.5898]]}, "definitions": "The barrier for holes is the channel's valence edge less the insulator's, and that for electrons is the insulator's conduction edge less the channel's. By our own rule, the glass's valence edge passes over one filled level for every 20 anions, which in oxides usually puts it 0.2 to 0.7 eV under the highest, and with nitrogen can put it further. Its conduction edge passes over up to as many empty levels that are spread over fewer than ten atoms.", "run_times": ["r²SCAN and HSE06 on the channel's crystal in our DFT code (8 atoms): 46 s on 16 vCPUs (Intel Xeon).", "melt, quench and vibrations of the glass with PET-MAD, 6 runs (98 atoms): 900 to 1,981 s each on 4 vCPUs (AMD EPYC, Intel Xeon).", "r²SCAN relaxation of the glass in our DFT code, 6 runs (98 atoms): 135 to 507 s each on 16 vCPUs (AMD EPYC, Intel Xeon).", "levels of the glass in our DFT code, once with HSE06 and twice with dielectric-dependent PBE0, 6 runs (98 atoms): 205 to 414 s each on 16 vCPUs (AMD EPYC).", "melt and quench of the insulator on the channel with PET-MAD, 10 runs (226 atoms): 591 to 1,848 s each on 16 vCPUs (AMD EPYC, Intel Xeon).", "r²SCAN relaxation of the stack in our DFT code, 10 runs (226 atoms): 220 to 1,023 s each on 16 vCPUs (AMD EPYC, Intel Xeon)."]}